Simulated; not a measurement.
{"material": "amorphous Sb₂₂As₁₈Se₆₀", "nominal_atomic_percent": {"As": 18.0, "Sb": 22.0, "Se": 60.0}, "how_its_cells_were_made": "A learned potential (a NEP) cooled 6 melts of about 100 atoms (starting temperature 1200 K) at 0.7 K/ps, under 0.3 GPa, and another, PET-MAD, annealed them. VASP, in r²SCAN+rVV10 without spin, then relaxed each glass's atoms and volume at 0 K. The melts were cooled under a load, which was chosen to bring six trial glasses near their measured densities. So fast a quench leaves more disorder than a real glass has, and the composition may really crystallise or unmix.", "cell": "Number 6 of 6. One cell's values scatter about the glass's.", "atoms_in_the_cell": {"As": 18, "Sb": 22, "Se": 60}, "structure": {"method": "A learned potential's quench, last relaxed in r²SCAN+rVV10 by our DFT code.", "cubic_cell_side_angstrom": 14.407, "positions_angstrom": {"As": [[4.63, 4.46, 1.64], [8.01, 11.26, 9.84], [9.47, 9.57, 1.29], [10.48, 3.52, 1.53], [12.36, 8.1, 5.04], [11.68, 10.8, 10.07], [9.93, 13.37, 8.8], [12.08, 3.97, 8.13], [6.3, 7.98, 2.33], [13.45, 11.9, 1.06], [0.19, 7.79, 11.02], [11.63, 2.57, 4.81], [1.61, 5.86, 1.53], [1.32, 7.39, 5.99], [1.38, 9.19, 3.02], [12.24, 9.12, 13.36], [0.48, 12.22, 7.52], [13.05, 6.28, 8.13]], "Sb": [[5.41, 7.03, 6.33], [7.38, 3.25, 10.13], [1.48, 13.11, 3.98], [11.69, 13.63, 3.8], [13.2, 0.56, 9.32], [3.83, 6.63, 10.61], [2.47, 14.02, 11.31], [7.44, 1.78, 1.26], [7.09, 12.02, 2.78], [8.68, 5.64, 5.32], [13.7, 0.61, 12.99], [3.62, 13.79, 0.46], [3.82, 10.36, 10.25], [3.66, 0.67, 7.52], [9.07, 10.14, 6.44], [12.3, 3.86, 12.49], [6.12, 12.26, 6.35], [6.5, 8.92, 12.98], [2.47, 4.04, 7.45], [8.15, 5.5, 12.86], [6.74, 2.29, 5.14], [6.36, 14.23, 11.89]], "Se": [[11.13, 7.07, 6.92], [11.51, 11.73, 7.83], [8.69, 7.65, 2.56], [7.79, 7.03, 7.37], [9.14, 8.79, 13.48], [3.29, 8.32, 8.67], [4.95, 2.1, 2.04], [3.23, 2.44, 9.39], [2.39, 11.3, 2.32], [11.5, 4.56, 3.44], [2.94, 8.74, 4.81], [8.69, 12.73, 6.04], [14.02, 9.13, 6.44], [0.23, 2.93, 13.39], [8.37, 0.87, 3.54], [1.16, 11.73, 9.74], [5.18, 13.19, 4.1], [6.27, 9.82, 9.09], [7.11, 7.18, 11.1], [0.19, 14.04, 0.87], [13.38, 3.52, 6.17], [13.73, 3.09, 9.64], [2.89, 12.09, 12.99], [8.65, 3.34, 6.58], [11.22, 12.85, 1.37], [6.26, 13.36, 0.54], [3.11, 2.37, 5.58], [6.81, 9.97, 4.99], [8.34, 0.82, 10.57], [13.35, 11.3, 13.14], [7.47, 11.88, 12.11], [10.99, 12.89, 11.01], [4.85, 4.99, 7.89], [6.23, 5.48, 4.35], [3.45, 8.67, 12.25], [11.01, 1.01, 8.03], [6.35, 0.72, 7.24], [3.03, 4.74, 14.27], [12.38, 6.99, 10.32], [11.26, 1.54, 13.0], [2.52, 12.09, 6.19], [5.94, 10.17, 1.32], [5.91, 6.9, 0.17], [13.62, 11.94, 4.38], [10.84, 10.01, 4.54], [2.89, 4.89, 3.31], [8.17, 4.28, 1.78], [11.3, 5.24, 0.11], [4.71, 13.58, 9.91], [1.34, 5.7, 10.81], [2.58, 8.09, 1.26], [3.56, 1.28, 13.11], [11.87, 8.94, 1.32], [6.33, 3.61, 12.51], [9.57, 4.45, 10.77], [0.37, 0.25, 7.27], [9.64, 9.51, 10.17], [0.22, 6.35, 4.19], [14.06, 7.51, 13.36], [13.07, 1.35, 3.31]]}}, "density": {"method": "The volume that VASP's r²SCAN+rVV10 gave after the learned potential's quench.", "known_error": "It was about 4% under the measured density in 32 chalcogenide glasses and films.", "g_per_cm3": 4.87}, "thermal_conductivity": {"method": "Calculated by the harmonic theory of Allen and Feldman, in r²SCAN+rVV10 without spin, by our plane-wave PAW DFT code. That relaxed the cell's atoms again at its volume, to 0.003 eV/Å, and found its force constants by perturbation theory, at 300 eV and Γ. They were interpolated to 4×4×4 wavevectors. The long-ranged forces of the Born charges are left out in this cell, where the filled and empty levels at that k-point, which may be a defect's, lie within 0.5 eV, and the levels there are smeared by 0.05 eV. A mode's diffusivity sums its couplings to the others by the heat flux, and we gave that sum's delta function a Gaussian's standard deviation of 0.35 meV, which is four spacings of the lower half of the modes. The modes have Bose–Einstein statistics, and the structure is frozen at every temperature. Anharmonicity, the long free paths of sound waves, any electrons' heat and a film's interfaces are left out.", "known_error": "It usually reads low, and it failed its check on changes. For about 35 chalcogenide glasses and films at room temperature, it gave a median of about 0.75 of the measured value, and 0.6 to 1.15 for eight in ten. Most bulk selenides read about 0.7, as did Ge₂Sb₂Te₅, the best-measured film, while one laboratory's films and two Te-rich glasses mostly read high. It followed the changes among bulk Ge–Ga–Se glasses, but among like tellurides it did worse than assuming none. Other temperatures are unchecked, and many such glasses soften or crystallise below 600 K.", "cautions": ["Some of these results are doubtful; see the notes after them."], "at_300_k_w_per_m_k": 0.159, "along_x_y_and_z_at_300_k_w_per_m_k": [0.145, 0.183, 0.149], "by_temperature_w_per_m_k": {"100 K": 0.145, "150 K": 0.153, "200 K": 0.156, "250 K": 0.158, "300 K": 0.159, "400 K": 0.16, "500 K": 0.16, "600 K": 0.16}, "notes_on_the_results": {"cautions": ["In this cell, some interpolated modes away from Γ are imaginary, and are left out."]}}, "run_times": ["r²SCAN+rVV10 relaxation, perturbation theory and Allen–Feldman sums in our DFT code (100 atoms): 1,120 s on 16 vCPUs (AMD EPYC)."]}